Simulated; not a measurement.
{"series": "on hydroxylated wurtzite ZnO(0001), with 5.6 bridging OH per nm²: first GaL₃ binds at O–H and loses L as HL; and in this step the grafted group loses L as HL to another O–H", "what_changes": "the ligand L", "about": "These values are gathered from the members' own records, and the series may have further members that aren't given here. A pair of members is compared in the methods that have both. The methods disagree on it if two put it in opposite orders, each by more than any stated margin, and it's otherwise too close to tell if one is within that margin. Signs are counted likewise. A percentage is null where the mean size is within the margin. Agreement between methods doesn't show that they're right.", "quantities": [{"quantity": "the barrier from the lowest earlier minimum on the surface to the saddle, in eV", "methods_and_checks": ["Plane-wave PAW DFT on slabs in the DFT code, with no zero-point terms. A learned potential proposed the structures, r²SCAN+rVV10 converged them, and any other method is a single point on those. This sort of step missed our check against measurements. Against 4 measured apparent activation energies, of silanes with silica's OH and of water with Al–CH₃, with zero-point terms added, r²SCAN+rVV10 was off by 0.27 eV on average (31% of their mean size), and too low in 2. On the same structures the error was 0.26 eV (30%) in HSE06-D3(BJ), 0.28 eV (33%) in rev-vdW-DF2, 0.48 eV (56%) in RPBE. Of 5 differences over 0.3 eV between those cases, r²SCAN+rVV10 had the right sign in 3, and was off by 0.45 eV (55%) on average. One reference was measured in supercritical CO₂, and one is our slope through two measured rates. No barrier of a metal precursor, or on a nitride, was checked. As a rough test of energies, one molecule's ligand exchanges in r²SCAN+rVV10 released this share of a whole cycle's measured heat, which includes the film's condensation: 72% for Al₂O₃. RPBE has no dispersion term, so can put a state that dispersion binds, as it does a large adsorbed molecule, far too high. The methods' agreement is therefore also counted without it."], "members": [{"member": "Et", "note": "Its own record lists a doubt. Its step draws two distant sites together, and its energies may be far lower at a closer pair.", "r²SCAN+rVV10": 1.32, "HSE06-D3(BJ)": 1.37, "rev-vdW-DF2": 1.25, "RPBE": 1.05, "ωB97M-V": 1.56}, {"member": "Me", "note": "Its own record lists a doubt. Its step draws two distant sites together, and its energies may be far lower at a closer pair.", "r²SCAN+rVV10": 1.09, "HSE06-D3(BJ)": 1.18, "rev-vdW-DF2": 1.1, "RPBE": 1.24, "ωB97M-V": 1.29}], "agreement": {"margin": 0.03, "all methods but RPBE": {"on_each_member's_sign": {"agree": 2, "disagree": 0}, "on_each_pair's_order": {"agree": 1, "disagree": 0}}, "all methods": {"on_each_member's_sign": {"agree": 2, "disagree": 0}, "on_each_pair's_order": {"agree": 0, "disagree": 1}}, "HSE06-D3(BJ) against r²SCAN+rVV10": {"on_each_member's_sign": {"agree": 2, "disagree": 0}, "on_each_pair's_order": {"agree": 1, "disagree": 0}, "mean_difference": 0.07, "mean_absolute_difference_as_percent_of_the_mean_size": 5.8, "mean_absolute_difference_in_changes_between_members_as_percent_of_their_mean_size": 17.4}, "rev-vdW-DF2 against r²SCAN+rVV10": {"on_each_member's_sign": {"agree": 2, "disagree": 0}, "on_each_pair's_order": {"agree": 1, "disagree": 0}, "mean_difference": -0.03, "mean_absolute_difference_as_percent_of_the_mean_size": 3.3, "mean_absolute_difference_in_changes_between_members_as_percent_of_their_mean_size": 34.8}, "ωB97M-V against r²SCAN+rVV10": {"on_each_member's_sign": {"agree": 2, "disagree": 0}, "on_each_pair's_order": {"agree": 1, "disagree": 0}, "mean_difference": 0.22, "mean_absolute_difference_as_percent_of_the_mean_size": 18.3, "mean_absolute_difference_in_changes_between_members_as_percent_of_their_mean_size": 17.4}, "RPBE against r²SCAN+rVV10": {"on_each_member's_sign": {"agree": 2, "disagree": 0}, "on_each_pair's_order": {"agree": 0, "disagree": 1}, "mean_difference": -0.06, "mean_absolute_difference_as_percent_of_the_mean_size": 17.4, "mean_absolute_difference_in_changes_between_members_as_percent_of_their_mean_size": 182.6}}}, {"quantity": "the largest rise on the whole way from the reactants to the products, any desorption included, in eV", "methods_and_checks": ["Plane-wave PAW DFT on slabs in the DFT code, with no zero-point terms. A learned potential proposed the structures, r²SCAN+rVV10 converged them, and any other method is a single point on those. This sort of step missed our check against measurements. Against 4 measured apparent activation energies, of silanes with silica's OH and of water with Al–CH₃, with zero-point terms added, r²SCAN+rVV10 was off by 0.27 eV on average (31% of their mean size), and too low in 2. On the same structures the error was 0.26 eV (30%) in HSE06-D3(BJ), 0.28 eV (33%) in rev-vdW-DF2, 0.48 eV (56%) in RPBE. Of 5 differences over 0.3 eV between those cases, r²SCAN+rVV10 had the right sign in 3, and was off by 0.45 eV (55%) on average. One reference was measured in supercritical CO₂, and one is our slope through two measured rates. No barrier of a metal precursor, or on a nitride, was checked. As a rough test of energies, one molecule's ligand exchanges in r²SCAN+rVV10 released this share of a whole cycle's measured heat, which includes the film's condensation: 72% for Al₂O₃. RPBE has no dispersion term, so can put a state that dispersion binds, as it does a large adsorbed molecule, far too high. The methods' agreement is therefore also counted without it."], "members": [{"member": "Et", "note": "Its own record lists a doubt. Its step draws two distant sites together, and its energies may be far lower at a closer pair.", "r²SCAN+rVV10": 1.32, "HSE06-D3(BJ)": 1.37, "rev-vdW-DF2": 1.25, "RPBE": 1.05, "ωB97M-V": 1.56}, {"member": "Me", "note": "Its own record lists a doubt. Its step draws two distant sites together, and its energies may be far lower at a closer pair.", "r²SCAN+rVV10": 1.09, "HSE06-D3(BJ)": 1.18, "rev-vdW-DF2": 1.1, "RPBE": 1.24, "ωB97M-V": 1.29}], "agreement": {"margin": 0.03, "all methods but RPBE": {"on_each_member's_sign": {"agree": 2, "disagree": 0}, "on_each_pair's_order": {"agree": 1, "disagree": 0}}, "all methods": {"on_each_member's_sign": {"agree": 2, "disagree": 0}, "on_each_pair's_order": {"agree": 0, "disagree": 1}}, "HSE06-D3(BJ) against r²SCAN+rVV10": {"on_each_member's_sign": {"agree": 2, "disagree": 0}, "on_each_pair's_order": {"agree": 1, "disagree": 0}, "mean_difference": 0.07, "mean_absolute_difference_as_percent_of_the_mean_size": 5.8, "mean_absolute_difference_in_changes_between_members_as_percent_of_their_mean_size": 17.4}, "rev-vdW-DF2 against r²SCAN+rVV10": {"on_each_member's_sign": {"agree": 2, "disagree": 0}, "on_each_pair's_order": {"agree": 1, "disagree": 0}, "mean_difference": -0.03, "mean_absolute_difference_as_percent_of_the_mean_size": 3.3, "mean_absolute_difference_in_changes_between_members_as_percent_of_their_mean_size": 34.8}, "ωB97M-V against r²SCAN+rVV10": {"on_each_member's_sign": {"agree": 2, "disagree": 0}, "on_each_pair's_order": {"agree": 1, "disagree": 0}, "mean_difference": 0.22, "mean_absolute_difference_as_percent_of_the_mean_size": 18.3, "mean_absolute_difference_in_changes_between_members_as_percent_of_their_mean_size": 17.4}, "RPBE against r²SCAN+rVV10": {"on_each_member's_sign": {"agree": 2, "disagree": 0}, "on_each_pair's_order": {"agree": 0, "disagree": 1}, "mean_difference": -0.06, "mean_absolute_difference_as_percent_of_the_mean_size": 17.4, "mean_absolute_difference_in_changes_between_members_as_percent_of_their_mean_size": 182.6}}}, {"quantity": "the reaction energy, in eV", "methods_and_checks": ["Plane-wave PAW DFT on slabs in the DFT code, with no zero-point terms. A learned potential proposed the structures, r²SCAN+rVV10 converged them, and any other method is a single point on those. This sort of step missed our check against measurements. Against 4 measured apparent activation energies, of silanes with silica's OH and of water with Al–CH₃, with zero-point terms added, r²SCAN+rVV10 was off by 0.27 eV on average (31% of their mean size), and too low in 2. On the same structures the error was 0.26 eV (30%) in HSE06-D3(BJ), 0.28 eV (33%) in rev-vdW-DF2, 0.48 eV (56%) in RPBE. Of 5 differences over 0.3 eV between those cases, r²SCAN+rVV10 had the right sign in 3, and was off by 0.45 eV (55%) on average. One reference was measured in supercritical CO₂, and one is our slope through two measured rates. No barrier of a metal precursor, or on a nitride, was checked. As a rough test of energies, one molecule's ligand exchanges in r²SCAN+rVV10 released this share of a whole cycle's measured heat, which includes the film's condensation: 72% for Al₂O₃. RPBE has no dispersion term, so can put a state that dispersion binds, as it does a large adsorbed molecule, far too high. The methods' agreement is therefore also counted without it."], "members": [{"member": "Et", "note": "Its own record lists a doubt. Its step draws two distant sites together, and its energies may be far lower at a closer pair.", "r²SCAN+rVV10": 0.57, "HSE06-D3(BJ)": 0.66, "rev-vdW-DF2": 0.45, "RPBE": -0.34, "ωB97M-V": 0.66}, {"member": "Me", "note": "Its own record lists a doubt. Its step draws two distant sites together, and its energies may be far lower at a closer pair.", "r²SCAN+rVV10": 0.36, "HSE06-D3(BJ)": 0.5, "rev-vdW-DF2": 0.32, "RPBE": 0.01, "ωB97M-V": 0.45}], "agreement": {"margin": 0.03, "all methods but RPBE": {"on_each_member's_sign": {"agree": 2, "disagree": 0}, "on_each_pair's_order": {"agree": 1, "disagree": 0}}, "all methods": {"on_each_member's_sign": {"agree": 0, "disagree": 1, "too_close_to_tell": 1}, "on_each_pair's_order": {"agree": 0, "disagree": 1}}, "HSE06-D3(BJ) against r²SCAN+rVV10": {"on_each_member's_sign": {"agree": 2, "disagree": 0}, "on_each_pair's_order": {"agree": 1, "disagree": 0}, "mean_difference": 0.115, "mean_absolute_difference_as_percent_of_the_mean_size": 24.7, "mean_absolute_difference_in_changes_between_members_as_percent_of_their_mean_size": 23.8}, "rev-vdW-DF2 against r²SCAN+rVV10": {"on_each_member's_sign": {"agree": 2, "disagree": 0}, "on_each_pair's_order": {"agree": 1, "disagree": 0}, "mean_difference": -0.08, "mean_absolute_difference_as_percent_of_the_mean_size": 17.2, "mean_absolute_difference_in_changes_between_members_as_percent_of_their_mean_size": 38.1}, "ωB97M-V against r²SCAN+rVV10": {"on_each_member's_sign": {"agree": 2, "disagree": 0}, "on_each_pair's_order": {"agree": 1, "disagree": 0}, "mean_difference": 0.09, "mean_absolute_difference_as_percent_of_the_mean_size": 19.4, "mean_absolute_difference_in_changes_between_members_as_percent_of_their_mean_size": 0.0}, "RPBE against r²SCAN+rVV10": {"on_each_member's_sign": {"agree": 0, "disagree": 1, "too_close_to_tell": 1}, "on_each_pair's_order": {"agree": 0, "disagree": 1}, "mean_difference": -0.63, "mean_absolute_difference_as_percent_of_the_mean_size": 135.5, "mean_absolute_difference_in_changes_between_members_as_percent_of_their_mean_size": 266.7}}}]}